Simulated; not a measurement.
{"formula": "CaSi3", "space_group": "I4/mmm", "property": "electron–phonon coupling and superconductivity", "method": {"name": "Harmonic phonons and their coupling to the electrons by linear response in r²SCAN, without spin–orbit coupling, and then the isotropic Eliashberg equations, with an assumed μ* of 0.13, the conventional value (arXiv:cond-mat/9604124), which we take at the phonons' root mean square energy", "program": "dft", "known_error": "In our tests on 39 superconductors it gave 0.3 to 5.5 times the measured transition temperature, and typically 1.3 times, on 20 its λ was typically 1.5 times the value inferred from experiment, and a few metals that hardly superconduct, or don't, got transitions of up to 12 K."}, "notes": ["The mesh of phonons stands for a supercell 11 Å wide. The electrons' smearing of 0.4 eV, with which the phonons were calculated, can hide a weak charge-density wave. For the sums over the Fermi surface, the phonons and their coupling were interpolated onto a much denser mesh.", "Our own script gets the gap at 0 K, which is Δ and not 2Δ, from the isotropic transition by Mitrović's fit, the coherence length from that gap, and the penetration depth from λ and the plasma energy, as means over directions for a crystal without defects."], "caution": "Some of these results are doubtful; see the notes after them.", "values": {"electron_phonon_coupling_lambda": 0.52, "lambda_by_the_element_that_moves": {"Ca": 0.14, "Si": 0.38}, "three_lowest_branches_share_of_lambda_percent": 9, "most_strongly_coupled_share_of_the_zone_that_gives_half_of_lambda_percent": 45, "superconducting_temperature_K": 2.1, "superconducting_temperature_at_other_mu_star_K": {"0.10": 3.4, "0.16": 1.1}, "superconducting_temperature_anisotropic_K": 2.1, "superconducting_temperature_by_mcmillans_formula_K": 2.3, "superconducting_temperature_by_allen_and_dynes_formula_K": 2.3, "superconducting_gap_meV": 0.31, "gap_spread_percent": 27, "london_penetration_depth_nm": 53, "coherence_length_nm": 320, "sommerfeld_coefficient_with_phonon_enhancement_mJ_per_K2_per_mol_of_formula_units": 4.0, "states_of_both_spins_at_fermi_level_per_eV_per_atom": 0.28, "plasma_energy_eV": 4.6, "root_mean_square_fermi_speed_1e6_m_per_s": 0.73, "coupling_weighted_logarithmic_mean_phonon_energy_meV": 23, "coupling_weighted_root_mean_square_phonon_energy_meV": 26, "lambda_times_mean_square_phonon_energy_meV2": 360, "phonon_energy_below_which_half_of_lambda_lies_meV": 22, "highest_phonon_energy_meV": 52}, "structure": {"cell": {"a": 7.215, "c": 11.397}, "sites": [["Ca", "4d", 0, 0.5, 0.25], ["Ca", "4e", 0, 0, 0.177], ["Si", "8i", 0.3353, 0, 0], ["Si", "16m", 0.188, 0.188, 0.3959]], "relaxed_in": "r²SCAN", "starting_structure": "a calculated one from the Materials Project"}, "ground_state": {"method": "r²SCAN", "program": "dft", "energy_above_hull_meV_per_atom": 163, "magnetic_order": "none"}, "notes_on_the_results": {"notes": ["The anisotropic transition temperature is from equations that let the gap vary over the Fermi surface, and follow the density of states away from the Fermi level. At a quarter of that temperature, the middle 90% of the states at the Fermi level have gaps of 0.27 to 0.36 meV, a spread of 27% of their mean.", "With an eighth of the points on the mesh for the Fermi surface, λ comes out 2% lower, and the transition 0.2 K lower. The full mesh's density of states is within 3% of the converged one. The phonons' own mesh wasn't refined. The phonons were calculated directly at none of the wavevectors that would double the primitive cell, so an instability there could be missed."]}, "run_times": {"this_property": ["r²SCAN single point, 2 runs (16 atoms): 6 s (32 k-points) and 24 s (7×7×7 k-mesh) on 4 vCPUs.", "r²SCAN relaxation (16 atoms, 5×5×5 k-mesh, 4 steps): 7 s on 16 vCPUs (AMD EPYC).", "r²SCAN DFPT electron–phonon coupling with its ground state, Boltzmann resistivity and Eliashberg equations (16 atoms, 243 k-points, 9-point q-mesh, 4,608-point fine k- and q-mesh): 10 h on 60 vCPUs (Intel Xeon).", "Together these used 608 vCPU-hours."]}}